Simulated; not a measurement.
{"material": "amorphous SiO₂/largely crystalline HfO₂ with an oxide layer of 50% Mg and 50% Sr", "family": "dipole layers between amorphous silica and largely crystalline hafnia", "design": {"dopant": "Mg", "codopant": "Sr", "share": 50}, "added_cations_1e14_per_cm2": {"Mg": 3.63, "Sr": 3.63}, "method": "Learned potentials made this structure. NEP89 quenched the two films, and PET-MAD relaxed them, and then, with every mass set to 25 u, melted the middle of the stack at 5000 K, held it at 3200 K for 4.5 ps, cooled it to 1400 K in 9 ps and then to 100 K, and relaxed it. r²SCAN at 500 eV (PAW, Γ point, dipole correction) then relaxed it for up to 12 steps, towards 0.12 eV/Å. Atoms tagged 0 stayed where the potentials put them, and those tagged 2 moved as one body. The undoped stacks' and crystalline oxides' values were calculated beforehand in the DFT code, with the same PAW files. A threshold shift is the vacuum step of a blank, which is the same stack with a layer of HfO₂, less this stack's.", "check_against_measurements": "This method missed its check: for six elements, differences between mean shifts were 0.32 V off, where 0.25 was allowed and predicting no change gives 0.44. That supports a large change's direction, and not its size. The other quantities are unchecked. Measured with Sr alone, in other stacks: the most negative of five caps of unknown dose (Kirsch et al., Applied Physics Letters, 2008), whose shifts were 0.25 to 0.6 V in size (Sivasubramani et al., VLSI Symposium 2007).", "limits": "There is no silicon channel, gate metal or fixed charge, and the layer was put at the interface by hand. The potentials have no explicit long-range electrostatics. PET-MAD's energies favour large dipoles more than r²SCAN's do, so it probably exaggerates differences between layers. The slab's free faces can set its gap. The melt's height is fixed by an assumed volume for each oxide, which the added thickness mostly repeats.", "note": "This is one small glass. Its step scatters from glass to glass by 0.6 to 1.2 V, depending on the layer, so only the mean of many is a prediction. A state's shares are as the DFT code divides it among the atoms, and another division would give other shares.", "zero_of_the_shifts": "The blank only adds HfO₂ to HfO₂, which should shift nothing, yet its vacuum step lies 0.26 ± 0.05 V from that of the stack with no layer, for an unknown cause. So the zero of these shifts is unsure by about that much, and those from the blank were mostly more negative than the measured ones.", "threshold_shift_of_all_cells_V": {"mean": -0.717, "standard_error": 0.08, "cells": 128, "mean_from_the_stack_with_no_layer": -0.452}, "r2SCAN": {"vacuum_step_hafnia_less_silica_eV": -0.183, "slab_gap_eV": 4.226, "highest_filled_state_shares": {"O": 0.95, "Si": 0.0, "Hf": 0.05, "Mg": 0.0, "Sr": 0.0}, "lowest_empty_state_shares": {"O": 0.69, "Si": 0.24, "Hf": 0.01, "Mg": 0.03, "Sr": 0.04}, "threshold_shift_V": -1.169, "largest_force_left_eV_per_angstrom": 0.116, "dopants": {"Mg": {"effective_coordination_number": 4.03, "oxygen_bond_angstrom": 1.97, "share_of_its_oxygens_on_Si": 0.46, "share_of_its_oxygens_on_Hf": 0.54}, "Sr": {"effective_coordination_number": 5.13, "oxygen_bond_angstrom": 2.526, "share_of_its_oxygens_on_Si": 0.56, "share_of_its_oxygens_on_Hf": 0.61}}, "Si_O_Si_bridges": 42, "oxygens_on_one_Si": 12, "O_O_bonds": 0}, "structure_from_the_learned_potentials": {"cell_angstrom": [10.5, 10.5, 28.0], "elements": "O O O O Si O O Si O Si O Si O O O O O Si Si O O Si Si Si O Si O O O Si O O O Si Si O O O Si O Si O O Si O Si O O Si O O O O O Si O O O O O O Si O Si Si O O O Si O O Si O O Hf O O O O O Hf O Hf Hf O O O Hf Hf O Hf Hf O O Hf Hf O O O O O O O O O Hf O O Hf Hf O O O O O O O Hf O O O Hf Hf Hf O Hf Hf O O O Hf O O O Hf O O O Hf O Hf O Hf O O O Mg Mg O O Mg Sr Sr O Sr Mg Sr O O O", "tags": "1110101011001110101010100111111101010000011100000000000110011100111100011122121222121121222221111111221212212122121121211121112222122112211121221111111111111111", "positions_angstrom": [[8.587, 2.101, 9.728], [8.091, 8.167, 9.789], [9.702, 2.381, 12.051], [5.884, 2.443, 5.444], [9.987, 2.546, 10.406], [0.564, 1.267, 5.36], [7.101, 1.968, 11.926], [8.22, 1.629, 8.245], [8.704, 5.796, 9.067], [3.014, 5.786, 10.111], [4.979, 0.571, 7.21], [3.121, 4.092, 7.627], [9.235, 9.103, 12.112], [0.18, 8.653, 9.811], [5.966, 8.072, 14.297], [8.508, 2.124, 5.205], [3.075, 6.909, 15.526], [9.2, 8.319, 5.822], [1.442, 8.118, 8.977], [8.0, 7.351, 5.216], [5.703, 0.996, 9.766], [5.835, 0.018, 8.463], [9.424, 8.214, 10.842], [1.862, 1.843, 8.722], [3.276, 1.653, 5.576], [4.206, 8.0, 8.942], [5.006, 0.358, 12.232], [3.543, 4.892, 8.919], [10.349, 4.119, 10.208], [6.213, 6.658, 14.984], [8.167, 4.437, 11.471], [5.687, 5.384, 14.168], [7.012, 6.582, 7.493], [9.214, 5.282, 10.508], [3.934, 6.487, 6.114], [2.876, 8.882, 9.289], [9.583, 1.3, 7.441], [5.411, 6.386, 5.42], [4.66, 1.943, 6.394], [0.157, 7.94, 5.172], [6.974, 6.236, 5.892], [0.456, 7.761, 15.398], [2.989, 2.221, 9.84], [8.155, 3.086, 12.415], [1.915, 0.639, 7.63], [9.534, 1.0, 5.838], [1.792, 3.168, 7.759], [2.84, 7.321, 5.255], [8.152, 7.243, 8.453], [7.395, 0.229, 8.056], [2.162, 9.77, 5.369], [4.149, 7.168, 7.556], [7.429, 4.682, 5.573], [3.195, 5.057, 6.339], [1.643, 8.293, 5.752], [4.767, 2.837, 11.536], [4.203, 6.958, 10.265], [9.048, 9.944, 5.571], [7.467, 2.858, 7.486], [9.684, 6.62, 11.286], [2.855, 4.667, 11.293], [5.684, 1.478, 11.313], [4.41, 3.12, 7.484], [1.981, 0.748, 5.985], [3.175, 3.023, 11.26], [0.616, 1.62, 9.757], [5.469, 8.998, 8.879], [2.416, 2.349, 12.534], [7.337, 3.072, 5.878], [9.196, 7.953, 7.425], [1.437, 8.235, 7.349], [1.795, 7.279, 14.519], [8.028, 3.417, 13.962], [0.452, 8.684, 19.143], [2.277, 0.59, 22.4], [0.525, 6.988, 22.824], [5.71, 8.655, 17.33], [2.281, 9.836, 20.815], [7.522, 8.609, 19.191], [5.778, 9.844, 20.812], [9.276, 0.591, 22.398], [5.778, 7.317, 21.013], [9.136, 10.019, 18.664], [5.777, 0.594, 22.396], [9.8, 5.96, 17.446], [8.847, 0.683, 16.771], [5.777, 2.067, 21.006], [7.478, 2.01, 17.515], [7.529, 8.43, 21.296], [7.528, 4.548, 22.769], [5.777, 5.843, 22.4], [0.529, 3.176, 21.298], [4.029, 4.547, 22.772], [0.615, 3.751, 19.086], [7.387, 7.42, 17.48], [0.155, 1.719, 16.448], [9.103, 8.584, 17.177], [1.97, 6.329, 17.936], [2.212, 8.897, 17.119], [3.89, 0.707, 18.552], [0.528, 4.546, 22.769], [9.278, 7.312, 21.003], [0.269, 0.715, 18.605], [7.531, 6.99, 22.822], [7.452, 5.822, 18.662], [7.528, 3.18, 21.295], [2.278, 7.309, 21.009], [1.337, 5.928, 13.807], [4.026, 8.428, 21.299], [9.258, 4.507, 18.66], [7.528, 9.798, 22.77], [0.526, 9.796, 22.766], [7.526, 3.32, 19.172], [2.278, 2.059, 21.008], [7.448, 0.654, 19.009], [5.836, 0.939, 17.016], [4.026, 6.989, 22.828], [5.785, 4.6, 18.605], [9.279, 2.062, 21.008], [6.268, 3.592, 16.901], [3.605, 0.363, 15.051], [2.528, 4.49, 18.606], [4.027, 3.18, 21.297], [3.89, 7.429, 17.405], [4.245, 5.884, 18.656], [2.118, 10.248, 18.654], [2.277, 5.84, 22.401], [5.777, 4.595, 20.814], [4.027, 1.739, 22.824], [4.029, 9.797, 22.773], [3.955, 1.701, 16.522], [7.526, 1.741, 22.821], [9.275, 9.84, 20.812], [0.621, 3.088, 15.049], [5.604, 10.106, 18.694], [9.278, 4.589, 20.811], [0.528, 1.737, 22.827], [7.819, 6.738, 15.474], [0.493, 7.573, 17.432], [3.921, 8.689, 19.145], [9.277, 5.842, 22.395], [9.193, 3.222, 17.099], [0.528, 8.425, 21.295], [2.28, 4.588, 20.816], [5.62, 6.398, 16.563], [1.997, 1.011, 16.909], [4.015, 1.417, 13.534], [0.672, 1.93, 13.491], [2.966, 3.555, 16.911], [0.3, 0.458, 14.801], [1.967, 9.921, 15.293], [3.117, 4.543, 14.636], [9.747, 5.102, 14.984], [4.658, 2.683, 14.815], [8.964, 9.169, 14.495], [6.273, 3.708, 14.893], [4.422, 8.591, 12.717], [1.704, 6.59, 9.582], [4.181, 3.398, 19.227], [2.244, 8.61, 13.731]]}, "structure_after_r2SCAN": {"cell_angstrom": [10.5, 10.5, 28.0], "elements": "O O O O Si O O Si O Si O Si O O O O O Si Si O O Si Si Si O Si O O O Si O O O Si Si O O O Si O Si O O Si O Si O O Si O O O O O Si O O O O O O Si O Si Si O O O Si O O Si O O Hf O O O O O Hf O Hf Hf O O O Hf Hf O Hf Hf O O Hf Hf O O O O O O O O O Hf O O Hf Hf O O O O O O O Hf O O O Hf Hf Hf O Hf Hf O O O Hf O O O Hf O O O Hf O Hf O Hf O O O Mg Mg O O Mg Sr Sr O Sr Mg Sr O O O", "tags": "1110101011001110101010100111111101010000011100000000000110011100111100011122121222121121222221111111221212212122121121211121112222122112211121221111111111111111", "positions_angstrom": [[8.6, 2.147, 9.702], [8.069, 8.173, 9.768], [9.699, 2.458, 12.004], [5.884, 2.443, 5.444], [9.996, 2.6, 10.372], [0.564, 1.267, 5.36], [7.129, 2.011, 11.873], [8.22, 1.629, 8.245], [8.752, 5.813, 9.02], [3.013, 5.811, 10.102], [4.979, 0.571, 7.21], [3.121, 4.092, 7.627], [9.199, 9.205, 12.014], [0.17, 8.687, 9.768], [6.19, 8.315, 14.087], [8.508, 2.124, 5.205], [3.134, 7.206, 15.151], [9.2, 8.319, 5.822], [1.444, 8.139, 8.975], [8.0, 7.351, 5.216], [5.717, 1.036, 9.722], [5.835, 0.018, 8.463], [9.414, 8.262, 10.798], [1.862, 1.843, 8.722], [3.276, 1.653, 5.576], [4.202, 8.008, 8.937], [5.028, 0.418, 12.167], [3.528, 4.904, 8.911], [10.387, 4.164, 10.168], [6.3, 6.856, 14.728], [8.176, 4.487, 11.388], [5.707, 5.636, 13.871], [7.012, 6.582, 7.493], [9.252, 5.329, 10.47], [3.934, 6.487, 6.114], [2.879, 8.9, 9.274], [9.583, 1.3, 7.441], [5.411, 6.386, 5.42], [4.66, 1.943, 6.394], [0.157, 7.94, 5.172], [6.974, 6.236, 5.892], [0.445, 7.905, 15.134], [3.019, 2.213, 9.797], [8.156, 3.158, 12.353], [1.915, 0.639, 7.63], [9.534, 1.0, 5.838], [1.792, 3.168, 7.759], [2.84, 7.321, 5.255], [8.152, 7.243, 8.453], [7.395, 0.229, 8.056], [2.162, 9.77, 5.369], [4.149, 7.168, 7.556], [7.429, 4.682, 5.573], [3.195, 5.057, 6.339], [1.643, 8.293, 5.752], [4.805, 2.9, 11.441], [4.208, 6.968, 10.246], [9.048, 9.944, 5.571], [7.467, 2.858, 7.486], [9.687, 6.673, 11.249], [2.865, 4.685, 11.269], [5.712, 1.53, 11.26], [4.41, 3.12, 7.484], [1.981, 0.748, 5.985], [3.209, 3.054, 11.191], [0.619, 1.647, 9.754], [5.467, 9.004, 8.874], [2.439, 2.372, 12.435], [7.337, 3.072, 5.878], [9.196, 7.953, 7.425], [1.437, 8.235, 7.349], [1.778, 7.527, 14.212], [8.006, 3.532, 13.882], [0.454, 8.898, 18.872], [2.27, 0.812, 22.126], [0.517, 7.211, 22.55], [5.72, 8.862, 17.065], [2.273, 10.059, 20.542], [7.515, 8.825, 18.913], [5.77, 10.066, 20.538], [9.269, 0.813, 22.124], [5.77, 7.539, 20.739], [9.127, 10.235, 18.4], [5.77, 0.816, 22.122], [9.795, 6.195, 17.241], [8.833, 0.899, 16.529], [5.77, 2.289, 20.732], [7.471, 2.227, 17.266], [7.521, 8.653, 21.022], [7.52, 4.77, 22.495], [5.769, 6.065, 22.127], [0.521, 3.398, 21.024], [4.021, 4.77, 22.498], [0.608, 3.975, 18.803], [7.396, 7.612, 17.23], [0.153, 1.941, 16.261], [9.095, 8.794, 16.903], [1.986, 6.53, 17.542], [2.197, 9.122, 16.846], [3.907, 0.916, 18.322], [0.52, 4.768, 22.495], [9.27, 7.534, 20.729], [0.253, 0.925, 18.342], [7.523, 7.213, 22.549], [7.433, 6.031, 18.408], [7.521, 3.403, 21.021], [2.27, 7.531, 20.736], [1.374, 6.171, 13.476], [4.019, 8.651, 21.026], [9.243, 4.723, 18.407], [7.52, 10.021, 22.497], [0.518, 10.018, 22.492], [7.514, 3.538, 18.907], [2.27, 2.282, 20.734], [7.454, 0.877, 18.765], [5.85, 1.142, 16.774], [4.018, 7.211, 22.554], [5.761, 4.816, 18.364], [9.271, 2.284, 20.734], [6.219, 3.796, 16.67], [3.662, 0.511, 14.961], [2.515, 4.734, 18.338], [4.019, 3.402, 21.024], [3.893, 7.655, 17.105], [4.236, 6.116, 18.367], [2.13, 10.46, 18.402], [2.269, 6.062, 22.127], [5.769, 4.817, 20.54], [4.019, 1.962, 22.55], [4.021, 10.02, 22.499], [3.967, 1.944, 16.352], [7.519, 1.963, 22.547], [9.267, 10.062, 20.539], [0.664, 3.297, 14.845], [5.619, 10.312, 18.428], [9.271, 4.811, 20.538], [0.52, 1.96, 22.553], [7.878, 6.824, 15.262], [0.492, 7.795, 17.158], [3.903, 8.904, 18.853], [9.27, 6.064, 22.121], [9.183, 3.45, 16.843], [0.521, 8.648, 21.021], [2.272, 4.81, 20.542], [5.632, 6.623, 16.272], [2.013, 1.281, 16.716], [4.048, 1.514, 13.43], [0.703, 2.061, 13.359], [2.962, 3.811, 16.656], [0.298, 0.644, 14.658], [1.973, 10.14, 15.076], [3.064, 4.739, 14.4], [9.796, 5.309, 14.768], [4.633, 2.899, 14.599], [8.862, 9.389, 14.361], [6.227, 3.96, 14.685], [4.434, 8.66, 12.676], [1.703, 6.614, 9.576], [4.162, 3.616, 18.947], [2.167, 8.894, 13.452]]}, "run_times": ["melt and quench of 2 cells with the learned potential PET-MAD, 64 runs (160 atoms): 1,977 to 6,755 s each on 4 vCPUs (AMD EPYC, Intel Xeon).", "r²SCAN relaxation, 128 runs (160 atoms): 87 to 1,146 s each on 16 vCPUs (AMD EPYC, Intel Xeon).", "HSE06 single point, 4 runs (160 atoms): 406 to 487 s each on 16 vCPUs (AMD EPYC)."]}